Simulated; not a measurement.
{"formula": "Ca2Nb2O7", "space_group": "P-1", "property": "relaxed structure and formation energy", "method": {"name": "r²SCAN", "program": "dft", "known_error": "On oxides and halides in our tests, it missed measured formation enthalpies by 0.07 eV per atom and volumes by 1% on average. Its competing phases and elements may have used any of our builds. Put on one zero, their energies agreed within 0.13 meV per atom in nine of ten, but about one magnetic run in fifty ended in another state."}, "notes": ["A learned potential took the relaxation's first steps, and DFT finished it. No distortion of lower symmetry was looked for, except any that an order of spins or orbitals brings, so the crystal may be unstable against one.", "The hull is built from a list of measured and predicted phases of these elements, in the same method. Most of those were relaxed by a learned potential and then loosely by DFT, which in a few left the potential's cell as it was.", "In our tests the cohesive energies of 22 transition metals missed by 0.4 eV per atom on average, and a compound carries its elements' errors in proportion.", "A label such as Ca1 counts that element's sites, in the structure's order.", "The formation energy is relative to fcc Ca, bcc Nb and O₂ molecules.", "In a wide-gap oxide of Ti, V, Nb, Ta, Mo or W, the gap in r²SCAN is typically 0 to 15% below the measured edge of absorption, by our tests."], "structure": {"cell": {"a": 6.922, "b": 7.282, "c": 7.302, "alpha": 82.17, "beta": 80, "gamma": 64.12}, "sites": [["Ca", "2i", 0.2417, 0.3467, 0.3411], ["Ca", "2i", 0.252, 0.743, 0.9678], ["Nb", "2i", 0.2342, 0.8429, 0.453], ["Nb", "2i", 0.2898, 0.2426, 0.839], ["O", "2i", 0.0494, 0.14, 0.4248], ["O", "2i", 0.1325, 0.1065, 0.9638], ["O", "2i", 0.1338, 0.4245, 0.6647], ["O", "2i", 0.2769, 0.6627, 0.2838], ["O", "2i", 0.3421, 0.3789, 0.0114], ["O", "2i", 0.3853, 0.7445, 0.6529], ["O", "2i", 0.4521, 0.9438, 0.2898]], "relaxed_in": "r²SCAN", "before_relaxation": {"source": "a guess, made by putting other elements into another crystal's structure, and relaxing or resizing it with learned potentials", "space_group": "P-1", "cell": {"a": 6.913, "b": 7.254, "c": 7.295, "alpha": 82.82, "beta": 80.09, "gamma": 64.15}, "sites": [["Ca", "2i", 0.242, 0.3439, 0.3407], ["Ca", "2i", 0.2535, 0.742, 0.9673], ["Nb", "2i", 0.2362, 0.8414, 0.4538], ["Nb", "2i", 0.2896, 0.2414, 0.837], ["O", "2i", 0.0484, 0.1393, 0.4239], ["O", "2i", 0.1314, 0.1067, 0.9624], ["O", "2i", 0.1339, 0.4254, 0.6647], ["O", "2i", 0.2792, 0.6611, 0.2827], ["O", "2i", 0.3451, 0.3759, 0.0114], ["O", "2i", 0.3873, 0.7414, 0.6527], ["O", "2i", 0.4528, 0.945, 0.2958]]}}, "values": {"formation_energy_eV_per_atom": -3.138, "energy_above_hull_meV_per_atom": 62, "cohesive_energy_eV_per_atom": 6.49, "band_gap_eV": 4.61, "gap_is_direct": false, "least_direct_gap_eV": 4.63, "density_g_per_cm3": 3.86, "volume_Å3_per_atom": 14.79, "magnetic_order": "none", "dimensions_of_bonding": 3, "is_polar": false, "nearest_neighbours_Å": {"Nb–O": 1.82, "Ca–O": 2.32}, "neighbours": {"Ca1": "7 O at 2.37 to 2.69 Å", "Ca2": "6 O at 2.32 to 2.58 Å [CaO₆ octahedron, uneven bonds, angles 72 to 115°]", "Nb1": "5 O at 1.82 to 2.08 Å [distorted NbO₅ trigonal bipyramid]", "Nb2": "4 O at 1.82 to 1.89 Å [NbO₄ tetrahedron]", "O1": "2 Nb at 1.97 and 1.98 Å (102° apart) and 1 Ca at 2.37 Å", "O2, O3, O4 and O6": "1 Nb at 1.82 to 1.83 Å and 2 Ca at 2.32 to 2.42 Å", "O5": "1 Nb at 1.87 Å and 3 Ca (1 at 2.40, 1 at 2.43 and 1 at 2.58 Å)", "O7": "2 Nb at 1.89 and 2.08 Å (121° apart) and 1 Ca at 2.69 Å"}, "shortest_distances_of_other_pairs_Å": {"Nb–Nb": 3.07, "Ca–Nb": 3.65, "Ca–Ca": 3.67}, "lowest_mixture_of_other_formulas": [{"formula": "CaNb2O6", "space_group": "Pbcn", "share_of_atoms": 0.545, "formation_energy_eV_per_atom": -3.127, "structure_is_from": "the Materials Project"}, {"formula": "Ca4Nb2O9", "space_group": "P2_1/c", "share_of_atoms": 0.455, "formation_energy_eV_per_atom": -3.243, "structure_is_from": "the Materials Project"}], "energy_above_that_mixture_meV_per_atom": 42}, "measured": ["Measured on Ca2Nb2O7 (phase not stated): band gap 4.3 eV (powder).", "Measured on Ca2Nb2O7 (P21): density 4.39 g/cm³.", "Measured on Ca2Nb2O7 (phase not stated): density 4.39 g/cm³.", "Measured on Ca2Nb2O7 (P21): formation enthalpy -3346 kJ/mol (298.15 K).", "Measured on Ca2Nb2O7 (Pna21): volume 12.72 Å³/atom (diffraction)."], "notes_on_the_results": {"notes": ["Through its 7 O, Ca1 shares edges with 3 Ca and 1 Nb, and corners with 7 Nb. Through its 6 O, Ca2 shares edges with 4 Ca, and corners with 6 Nb. Through its 5 O, Nb1 shares edges with 1 Ca and 1 Nb, and corners with 5 Ca and 1 Nb (Nb–O–Nb 121°). Through its 4 O, Nb2 shares corners with 8 Ca and 1 Nb (Nb–O–Nb 121°).", "The crystal lies 62 meV per atom above another structure of this formula, in space group Pna2_1. That structure has a formation energy of −3.200 eV per atom and 12.7 Å³ per atom, and is listed with 88 atoms in its primitive cell. On its own mesh of k-points, that structure's gap is 3.6 eV in r²SCAN. The Materials Project or the COD lists a sample in that space group.", "The relaxed crystal is itself among the listed phases, one built by analogy with a form of Ca₂V₂O₇.", "No moments survive from a start with parallel spins.", "The band gap is indirect, from a point near k = (0.01, 0.25, −0.3) to a point near k = (−0.05, 0.16, 0.02). The least direct gap lies at a point near k = (0.07, −0.13, 0.28). Here k is in the reciprocal axes of the conventional cell."]}, "run_times": {"relaxation_and_ground_state": ["The learned potential PET-MAD, first guess at the structure, which DFT may not use (22 atoms): 13 s on 4 vCPUs (Intel Xeon).", "r²SCAN single point, 2 runs (22 atoms): 8 s (36 k-points, spin-polarised) and 15 s (120 k-points) on 16 vCPUs (AMD EPYC).", "r²SCAN relaxation (22 atoms, 36 k-points, 6 steps): 16 s on 16 vCPUs (AMD EPYC).", "r²SCAN single point with band energies, 3 runs (22 atoms, 36 k-points): from 12 s (bands at 46 k-points) to 25 s (bands at 126 k-points) on 16 vCPUs (AMD EPYC), summing to 50 s.", "Together these used 25 vCPU-minutes."]}}